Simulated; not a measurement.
{"formula": "Sc0.233Zr0.767Si", "space_group": "Cmcm", "property": "random alloy", "of": {"alloy": "Sc1-xZrxSi", "x": 0.767}, "method": {"name": "r²SCAN on a special quasirandom cell of 60 atoms, at 0 K and without the entropy of mixing", "program": "The DFT code, and icet 4.0 for the arrangement", "known_error": "We have no test on such alloys, and in our tests on eight alloys of two metals, the mixing energy missed the measured or fitted one by 17 meV per atom on average, and by 48 in Cu–Au."}, "notes": ["Neither end member was found to have moments, and the cell was calculated without spin.", "The distances are means over each shared site's 7 nearest atoms.", "Our list of phases has no other structure of this formula, so none was compared."], "structure": {"cell": {"a": 3.801, "b": 9.947, "c": 3.744}, "sites": [[{"Sc": 0.233, "Zr": 0.767}, "4c", 0, 0.1441, 0.25], ["Si", "4c", 0, 0.4215, 0.25]], "relaxed_in": "r²SCAN", "starting_structure": "one between the relaxed ScSi and ZrSi, both begun in the structure of ScSi, which is a calculated one from the Materials Project"}, "values": {"mixing_energy_meV_per_atom": 4.3, "interaction_parameter_eV_per_shared_site": 0.048, "formation_energy_eV_per_atom": -0.95, "density_g_per_cm3": 5.09, "volume_Å3_per_atom": 17.69, "volume_above_vegards_law_percent": -0.2, "mean_nearest_neighbour_distances_Å": {"Sc–Si": 2.8, "Zr–Si": 2.8}}, "ground_state": {"method": "r²SCAN", "program": "dft", "energy_above_hull_meV_per_atom": 4}, "notes_on_the_results": {"notes": ["The mixing energy takes the end members on the cell's own k-points, and would be 4.6 meV per atom with them on their usual meshes. In our tests on small cells of metals, the k-points left errors of up to 4 meV per atom in the mixing energy.", "The structure is the supercell's average, in ScSi's symmetry, and the atoms lie up to 0.02 Å from its sites. A learned potential took the relaxation's first steps, and DFT finished it.", "The formation energy is relative to ω-Zr (lower in r²SCAN than its usual form), hcp Sc (ferromagnetic in r²SCAN, unlike the real metal; the moments lower it by about 40 meV per atom) and diamond Si."]}, "run_times": {"this_property": ["r²SCAN single point, 18 runs: from 4 s (4 atoms, 144 k-points, spin-polarised) to 28 s (4 atoms, 1,500 k-points) on 4 vCPUs, summing to 3.1 min.", "r²SCAN single point (60 atoms, 100 k-points): 3.0 min on 16 vCPUs (AMD EPYC).", "r²SCAN relaxation, 3 runs (4 atoms): from 7 s (480 k-points, 6 steps) to 33 s (2,880 k-points, 5 steps) on 4 vCPUs, summing to 52 s.", "r²SCAN relaxation, 2 runs: 14 s (4 atoms, 3,240 k-points, 6 steps) and 2.7 min (60 atoms, 48 k-points, 4 steps) on 16 vCPUs (AMD EPYC).", "r²SCAN single point with band energies, 2 runs (4 atoms, bands at 491 k-points): 6 s (560 k-points) and 13 s (672 k-points) on 4 vCPUs (AMD EPYC).", "The learned potential PET-MAD, first guess at the structure, which DFT may not use (4 atoms): 12 s on 4 vCPUs (AMD EPYC).", "The learned potential PET-MAD, relaxations of the shaken end members, with the choice of their supercell (60 atoms): 33 s on 4 vCPUs (AMD EPYC).", "icet and the learned potential PET-MAD, search for a special quasirandom structure, and its relaxation to start DFT from (60 atoms): 35 s on 4 vCPUs (AMD EPYC).", "Together these used 2.0 vCPU-hours.", "Its runs, timed or not, include those on its pure end members."]}}